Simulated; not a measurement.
{"formula": "Mg3MnO4", "space_group": "Cmmm", "property": "orbital make-up of the electronic states", "method": {"name": "r²SCAN+U (U = 1.7 eV on Mn), with Löwdin's projections of the states", "program": "our DFT code", "known_error": "In our tests on eleven compounds of Cr to Ni, VASP's U, which acts on other orbitals than our DFT code's, gave the d states 1 to 9 points more of the valence edge, in one made the lowest empty state another band's, and moved the d states' centre up by up to 0.4 eV and the anion's p down by up to 0.6 in the five where those were compared, while another choice of orbitals often changes a share by 10 to 60% of itself."}, "notes": ["Our DFT code projects the states on free atoms' orbitals, made orthogonal by Löwdin's method, and our own script averages over energy, so counts and shares are approximate.", "A shell's centre is the mean energy of the middle 80% of its filled states, over all its element's atoms, and its marks are the means around their 10% and 90% points. Its count includes its share of the bonds, so a formally empty shell has one too.", "What a shell has below the lowest energy that is counted, as in the 2s bands of N, O and F, is left out, so its count can be short.", "Energies are from the valence-band top, and states are counted down to −12 eV. A shell may have gaps between its marks, so its centre is a mean and needn't be a level. Weight in a distant band can pull a mark far out, and the centre too.", "The U lowers the filled states of the shell that it acts on and raises the empty ones, so these figures depend on its size.", "The shares of the highest filled and the lowest empty state are means over any states that are degenerate with them. Those within 0.3 eV can differ, since a flatter band nearby can outweigh that state.", "The remaining notes are on the crystal's structure and ground state.", "In our tests on oxides of divalent Mn or Ni, the gap in r²SCAN with a U was mostly too narrow, by up to 1.8 eV.", "r²SCAN+U can choose the wrong magnetic order, or give one to a crystal that really has none."], "caution": "Some of these results are doubtful; see the notes after them.", "values": {"filled_shells": {"Mn 3d": {"electrons_per_atom": 5.2, "centre_eV": -2.68, "lower_mark_eV": -5.4, "upper_mark_eV": -0.3}, "O 2p": {"electrons_per_atom": 5.5, "centre_eV": -3.9, "lower_mark_eV": -5.8, "upper_mark_eV": -2.1}}, "shares_within_0.3_eV_of_the_valence_band_top_percent": {"Mn 3d": 51, "O 2p": 45, "the rest": 3}, "shares_within_0.3_eV_of_the_conduction_band_bottom_percent": {"O 2p": 4, "the rest": 96}, "shares_of_the_highest_filled_state_percent": {"O 2p": 49, "Mn 3d": 48, "the rest": 2}, "shares_of_the_lowest_empty_state_percent": {"O 2p": 1, "the rest": 99}}, "structure": {"cell": {"a": 6.057, "b": 8.551, "c": 3.013}, "sites": [["Mg", "2a", 0, 0, 0], ["Mg", "4f", 0.25, 0.25, 0.5], ["Mn", "2b", 0.5, 0, 0], ["O", "4h", 0.239, 0, 0.5], ["O", "4i", 0, 0.2453, 0]], "relaxed_in": "r²SCAN+U (U = 1.7 eV on Mn)", "starting_structure": "a calculated one from the Alexandria database"}, "ground_state": {"method": "r²SCAN+U", "program": "our DFT code", "energy_above_hull_meV_per_atom": 21, "magnetic_order": "antiferromagnetic"}, "notes_on_the_results": {"notes": ["The rest of the states lies in shells that aren't named, such as most elements' outer s, or in no orbital, as between the atoms. At the conduction-band bottom it is so large that the named shells are a poor description. Most metals' empty p shells aren't projected on, so their neighbours' counts and shares take in part of that weight."]}, "run_times": {"this_property": ["Our DFT code, r²SCAN+U single point with density of states (16 atoms, 100 k-points, 1,089-point k-mesh for the density of states, spin-polarised): 28 s on 16 vCPUs (AMD EPYC)."]}}